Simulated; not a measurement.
{"formula": "Pt5InSb", "space_group": "P4/mmm", "property": "plasma frequency and Fermi velocity", "method": {"name": "r²SCAN", "program": "The DFT code and BoltzTraP2 26.3.1", "known_error": "In our tests on 28 metals, its plasma frequencies missed the measured ones by 13% in the median and were mostly too high, most of all in the magnets Fe and FeSn, at 1.7 and 2.6 times the measured."}, "notes": ["BoltzTraP2 interpolated the bands from 2601 irreducible k-points. The sums over the Fermi surface are at 300 K, without spin–orbit coupling. The plasma frequency is Drude's, unscreened. All electrons are taken to have one mean free path λ, which isn't calculated. Correlations that make electrons heavier are left out."], "structure": {"cell": {"a": 4.032, "c": 7.534}, "sites": [["Pt", "1a", 0, 0, 0], ["Pt", "4i", 0, 0.5, 0.2654], ["In", "1c", 0.5, 0.5, 0], ["Sb", "1b", 0, 0, 0.5]], "relaxed_in": "r²SCAN", "starting_structure": "a calculated one from the Open Quantum Materials Database"}, "values": {"plasma_frequency_eV": 2.89, "rms_fermi_velocity_1e5_m_per_s": 5.6, "resistivity_times_mean_free_path_1e-16_ohm_m2": 35.5, "lowest_plasma_frequency_eV": 2.69, "highest_plasma_frequency_eV": 3.25, "resistivity_times_mean_free_path_along_best_axis_1e-16_ohm_m2": 32.3, "resistivity_times_mean_free_path_along_worst_axis_1e-16_ohm_m2": 37.3}, "ground_state": {"method": "r²SCAN", "program": "dft", "energy_above_hull_meV_per_atom": 0, "magnetic_order": "none"}, "notes_on_the_results": {"notes": ["The plasma frequency is 2.69 eV in the ab plane and 3.25 along c, with a root mean square of 2.89. On their own k-mesh, these sums have 0.18 states per eV and atom at the Fermi level.", "The resistivity times λ is 37.3 × 10⁻¹⁶ Ω m² in the ab plane and 32.3 along c, with a harmonic mean of 35.5."]}, "run_times": {"this_property": ["r²SCAN single point with band energies, 2 runs (7 atoms, 384 k-points): 14 s (bands at 72 k-points) and 16 s (bands at 160 k-points) on 4 vCPUs (AMD EPYC).", "r²SCAN single point with band energies, 8 runs (7 atoms, 384 k-points): from 10 s (bands at 405 k-points) to 22 s (bands at 1,300 k-points) on 16 vCPUs (AMD EPYC), summing to 2.1 min.", "BoltzTraP2, band interpolation and Boltzmann transport, 5 runs (7 atoms, 5 bands): from 6 s (72 irreducible k-points) to 59 s (2,601 irreducible k-points) on 4 vCPUs (AMD EPYC), summing to 90 s.", "Together these used 42 vCPU-minutes."]}}